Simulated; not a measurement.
{"series": "SiH3N(CH3)2* → N(CH3)2* + SiH3* on CsCl-type RuSi(110)", "what_changes": "the layer that covers the face", "about": "These values are gathered from the members' own records, and the series may have further members that aren't given here. A pair of members is compared in the methods that have both. The methods disagree on it if two put it in opposite orders, each by more than any stated margin, and it's otherwise too close to tell if one is within that margin. Signs are counted likewise. A percentage is null where the mean size is within the margin. Agreement between methods doesn't show that they're right.", "quantities": [{"quantity": "the top above the free molecule, in eV", "methods_and_checks": ["Plane-wave PAW DFT. rev-vdW-DF2 made the structures and vibrations, from starts that learned potentials proposed, and r²SCAN+rVV10, optB88-vdW and RPBE are single points on those structures. optB88-vdW is close kin to rev-vdW-DF2, so their agreement shows little. RPBE has no dispersion, so it binds large fragments too weakly, to the slab and to each other. A star marks what is adsorbed. Energies are electronic, with no zero-point energy unless they say so. PET-MAD ran with D3 dispersion. A covered cell keeps its whole layer, and no barrier to getting through that is counted. Against 15 barriers of small molecules on Ru, Rh, Ir and NiAl, derived from measurements (three are those of functionals that match molecular beams, one of them RPBE), the mean absolute error was 0.41 eV (46% of the mean size) in rev-vdW-DF2, 0.50 (55%) in r²SCAN+rVV10, 0.35 (39%) in optB88-vdW and 0.16 (18%) in RPBE. On average rev-vdW-DF2 put the 7 from the gas 0.56 eV (77%) too low, the 5 splittings on the surface 0.29 eV (31%) too low and the 3 recombinations 0.28 eV (22%) too high. In rev-vdW-DF2, 29 differences between them of over 0.2 eV (0.87 on average) were 58% off, and 86% had the right sign. So rev-vdW-DF2 missed our pass mark (0.2 eV and 25%, with differences under 50% off and 85% right in sign). RPBE met it. Trends between faces are barely tested. No measured case had a halogen, a precursor or a large ligand, or was on Mo or a silicide. That check is of clean faces. Among spectators only two values were checked, water's binding among O on Ru and CO's barrier to burning among O on Rh (with 0.44 of a layer, against the measured 0.5), and the mean absolute error was 0.18 eV (20% of the mean size) in rev-vdW-DF2, 0.33 (37%) in r²SCAN+rVV10, 0.18 (21%) in optB88-vdW and 0.27 (30%) in RPBE. These are too few for a pass."], "members": [{"member": "none", "rev-vdW-DF2": -1.0, "r²SCAN+rVV10": -1.18, "optB88-vdW": -0.92, "RPBE": 0.23}, {"member": "tmm*, 2 in the cell, or 2.1 a nm² (tmm is trimethylenemethane, C4H6)", "note": "On the lowest proposed path DFT couldn't converge this step's saddle, so the barrier is only an estimate, which may be too high or too low. Its own record lists doubts. ", "rev-vdW-DF2": -0.2, "r²SCAN+rVV10": -0.31, "optB88-vdW": -0.12, "RPBE": 1.42}, {"member": "PF3*, 3 in the cell, or 3.1 a nm²", "note": "In DFT a rough band between a minimum of the reactants and one of the products showed no saddle above both, so the top is the highest minimum on it. Its own record lists doubts.", "rev-vdW-DF2": -0.56, "r²SCAN+rVV10": -0.75, "optB88-vdW": -0.62, "RPBE": 1.21}, {"member": "N(CH3)2*, 4 in the cell, or 4.1 a nm²", "note": "Its own record lists doubts. ", "rev-vdW-DF2": 0.86, "r²SCAN+rVV10": 0.68, "optB88-vdW": 0.76, "RPBE": 3.0}, {"member": "CO*, 6 in the cell, or 6.2 a nm²", "note": "In DFT a rough band between a minimum of the reactants and one of the products showed no saddle above both, so the top is the highest minimum on it. Its own record lists doubts.", "rev-vdW-DF2": -0.79, "r²SCAN+rVV10": -1.1, "optB88-vdW": -0.79, "RPBE": 1.05}, {"member": "Cl*, 7 in the cell, or 7.2 a nm²", "note": "On the lowest proposed path DFT couldn't converge this step's saddle, so the barrier is only an estimate, which may be too high or too low. Its own record lists doubts. ", "r²SCAN+rVV10": 1.62, "optB88-vdW": 1.71, "RPBE": 3.85}, {"member": "F*, 12 in the cell, or 12.3 a nm²", "note": "On the lowest proposed path DFT couldn't converge this step's saddle, so the barrier is only an estimate, which may be too high or too low. Its own record lists doubts. ", "r²SCAN+rVV10": 3.85, "optB88-vdW": 4.11, "RPBE": 6.1}, {"member": "O*, 12 in the cell, or 12.3 a nm²", "note": "Its own record lists doubts. ", "r²SCAN+rVV10": 0.94, "optB88-vdW": 0.91, "RPBE": 2.44}, {"member": "Si*, 14 in the cell, or 14.4 a nm²", "note": "Its own record lists doubts.", "rev-vdW-DF2": -0.18, "r²SCAN+rVV10": -0.21, "optB88-vdW": -0.18, "RPBE": 0.94}]}]}